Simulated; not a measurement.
{"formula": "MgGeAs2", "space_group": "I-42d", "property": "point defect", "of": {"defect": "Mg on Ge's site"}, "method": {"name": "r²SCAN supercell at one k-point, searched from several starting structures in PBEsol, corrected for its size, and set against HSE06's band edges, with the energies of the states that are stable or nearly so from a larger supercell of 96 atoms", "program": "VASP 6.6.1, with our DFT code for the band edges and the permittivity, and pydefect 0.10.1 for the correction", "known_error": "This sort of defect wasn't checked systematically, but donors' levels deeper than 0.1 eV were 0.4 eV from measured ones on average, and anion vacancies' 0.6 eV, and localised holes were up to 0.8 eV too deep; formation energies were 0.5 eV off for Schottky and Frenkel pairs, nearly all in halides, and a like calculation of neutral oxygen vacancies was 0.8 eV off; those tests had no larger supercell."}, "notes": ["Charges from 0 to −2 were calculated, in a supercell of 48 atoms whose images lie 10.9 Å apart. There, at one mean-value k-point, away from Γ, VASP relaxed nine defect structures with PBEsol, and then, with r²SCAN, the best at each charge that the defect held. A relaxation stops, often at its first step in the second functional, once it is predicted to gain under 4 meV more in the first or 8 meV in the second, and that gain is counted. One that runs out of steps may have up to 50 meV left. The size correction (after Kumagai and Oba) uses a static permittivity of 11.9 to 12.5 by axis.", "The remaining notes are on the crystal's structure and ground state.", "The gap in r²SCAN is typically 20 to 30% too narrow, by our tests."], "caution": "Some of these results are doubtful; see the notes after them.", "structure": {"cell": {"a": 5.962, "c": 11.097}, "sites": [["Mg", "4a", 0, 0, 0], ["Ge", "4b", 0, 0, 0.5], ["As", "8d", 0.2752, 0.25, 0.125]], "relaxed_in": "r²SCAN", "starting_structure": "a calculated one from the Materials Project"}, "values": {"host_band_gap_eV": 1.51, "stable_charges": [0, -1, -2], "further_charges_may_be_stable": true, "transition_levels": [{"charges": "0/-1", "above_valence_band_eV": null, "below_conduction_band_eV": null}, {"charges": "-1/-2", "above_valence_band_eV": 0.49, "below_conduction_band_eV": 1.02}], "formation_energy_with_fermi_level_at_valence_band_top_eV": {"0": null, "-1": 2.32, "-2": 2.81}, "formation_energy_with_fermi_level_in_mid_gap_eV": 1.3, "growth_for_these_energies": {"favours_the_defect": "most", "chemical_potentials_from_elements_at_0_K_eV": {"Mg": -1.27, "Ge": -0.05}, "in_equilibrium_with": ["the phases into which the crystal would decompose, in its place", "solid GeAs₂ from the Materials Project", "solid Mg₃As₂ from the Materials Project"]}, "unpaired_electrons": {"-1": 1, "-2": 0}}, "ground_state": {"method": "r²SCAN", "program": "our DFT code", "energy_above_hull_meV_per_atom": 8, "magnetic_order": "none"}, "notes_on_the_results": {"notes": ["Aligned by the mean electrostatic potential, HSE06's valence-band top lies 0.18 eV below r²SCAN's, and its conduction-band bottom 0.11 eV above r²SCAN's, whose gap is 1.21 eV with the supercell's settings. Unless it is said below, a deep level stays put while those edges move, so its depth changes by that edge's shift.", "With r²SCAN, VASP also relaxed the states that are stable or nearly so in a larger supercell, of 96 atoms whose images lie 13.8 Å apart, and corrected them likewise. That changed their energies by +0.04 eV at −1, +0.08 eV at −1 with the hole trapped, +0.07 eV at −1 with the hole trapped in another way and −0.03 eV at −2. The results include those changes, while the structures, the relaxation that follows a capture and any other state's energy are the first cell's. Counting from the valence-band top, the first cell alone gave (0/−1) not settled; (−1/−2) at 0.59 eV. A still larger cell might move (−1/−2) by up to as much again, either way.", "The level (0/−1) isn't given: a further hole may well be held like the one before it, but this method can't show how deeply. At the level (−1/−2) the hole is localised on and around one As (one with 1 Ge and 3 Mg neighbours), though it is at the point of spreading. Its energy is taken from the orbital that it empties, in the distorted cell with that orbital filled, since r²SCAN would spread it out, and moves with the valence-band top from r²SCAN to HSE06. It isn't known whether the defect can turn positive.", "At a charge of −2, it has 4 As at 2.55 Å, where Ge had 4 As at 2.44 Å. At a charge of −1 the defect has the localised hole. 33% of its orbital is on one As, with 24% in all on two more As nearby. The first As's bond to Ge, of 2.37 Å, lengthens by 0.03 Å, and its 3 bonds to Mg, of 2.53 to 2.56 Å, lengthen by between 0.02 and 0.17 Å.", "These energies put the crystal 8 meV per atom above its competing phases of other formulas, which is within the functional's error, so it is taken as level with them, which narrows the chemical potentials' range or fixes them.", "The following capture's numbers are only for information, and aren't settled, since the carrier is loosely trapped, and in GaN such a one's emission came out 0.8 eV too low. At a charge of −1 the defect can capture an electron from the conduction-band bottom, which frees 1.02 eV. The atoms then move, by 2.8 amu^½ Å in mass-weighted distance, and give 0.34 eV to phonons, so the emission peaks at 0.67 eV. Of that relaxation, 0.06 eV is the correction for the cell's size, mostly for the ions' polarisation beyond it. The motion and its forces are only those within the cell. By the forces that set off that motion, the phonons' mean energy is 29 meV, and so the Huang–Rhys factor is 12. That makes the band 0.23 eV wide at half its height in the cold, and 0.33 eV at 300 K. The two states' parabolas cross 0.33 eV up, which is the classical barrier to capture without light. Any error in HSE06's gap passes into these energies.", "These further numbers aren't settled. A state at a charge of 0 isn't counted, since this method can't put a further, loosely held hole on the same footing as the trapped first one. If it is counted, then by r²SCAN's own states, at 0, −1 and −2, without the trapped one, (0/−1) lies 0.18 eV above the valence-band top. A carrier in a wide orbital is counted from its band edge there, and moves with it from r²SCAN to HSE06. The energy of so spread a hole depends on the cell. At its one k-point, the perfect crystal's highest filled level lies 0.34 eV below the valence-band top.", "These numbers aren't settled, and are only for information. With the Fermi level at the valence-band top, the formation energy came out at 2.29 eV or less at a charge of 0. A bound isn't a run's energy, but that of the next charge with a weakly bound carrier added.", "With the Fermi level less than 0.10 eV below the conduction-band bottom its energy is below zero, so it would form until it had pushed the Fermi level back.", "In GaN, two holes that spread as far over their neighbours as this one still came out about 0.2 eV too deep in the larger supercell. Only the nearest neighbours are listed, so longer bonds may be left out."]}, "run_times": {"this_property": ["Our DFT code, r²SCAN single point (8 atoms, 75 k-points): 8 s on 4 vCPUs (AMD EPYC).", "Our DFT code, HSE06 single point with band energies (8 atoms, 75 k-points, bands at 5 k-points): 66 s on 16 vCPUs (AMD EPYC).", "Our DFT code, r²SCAN single point with band energies (8 atoms, 5×5×5 k-mesh, bands at 4 k-points): 11 s on 4 vCPUs (AMD EPYC).", "Our DFT code, r²SCAN DFPT Γ-point phonons, permittivity and Born charges with their ground state (8 atoms, 147 k-points, 8×8×8 k-mesh for the density and further k-points of its own for the field's response): 7.6 min on 4 vCPUs (Intel Xeon Platinum 8259CL).", "pydefect, finite-size charge corrections, 16 runs: 2 to 4 s each on 4 vCPUs, summing to 45 s.", "Its runs, timed or not, include those on the perfect crystal, and any on an element, but not those behind its hull of competing phases."]}}